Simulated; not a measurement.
{"formula": "Sr2AuGa5", "space_group": "Cmcm", "property": "plasma frequency and Fermi velocity", "method": {"name": "r²SCAN", "program": "The DFT code and BoltzTraP2 26.3.1", "known_error": "In our tests on 28 metals, its plasma frequencies missed the measured ones by 13% in the median and were mostly too high, most of all in the magnets Fe and FeSn, at 1.7 and 2.6 times the measured."}, "notes": ["BoltzTraP2 interpolated the bands from 726 irreducible k-points. The sums over the Fermi surface are at 300 K, without spin–orbit coupling. The plasma frequency is Drude's, unscreened. All electrons are taken to have one mean free path λ, which isn't calculated. Correlations that make electrons heavier are left out."], "structure": {"cell": {"a": 4.424, "b": 17.353, "c": 9.25}, "sites": [["Sr", "4a", 0, 0, 0], ["Sr", "4c", 0, 0.2014, 0.25], ["Au", "4c", 0, 0.5602, 0.25], ["Ga", "4c", 0, 0.4116, 0.25], ["Ga", "8f", 0, 0.187, 0.6085], ["Ga", "8f", 0, 0.352, 0.5168]], "relaxed_in": "r²SCAN", "starting_structure": "a calculated one from the Alexandria database"}, "values": {"plasma_frequency_eV": 3.39, "rms_fermi_velocity_1e5_m_per_s": 5.22, "resistivity_times_mean_free_path_1e-16_ohm_m2": 24.0, "lowest_plasma_frequency_eV": 2.6, "highest_plasma_frequency_eV": 3.73, "resistivity_times_mean_free_path_along_best_axis_1e-16_ohm_m2": 19.1, "resistivity_times_mean_free_path_along_worst_axis_1e-16_ohm_m2": 38.6}, "ground_state": {"method": "r²SCAN", "program": "dft", "energy_above_hull_meV_per_atom": 45, "magnetic_order": "none"}, "notes_on_the_results": {"notes": ["The plasma frequency is 3.73 eV along c, 3.72 along a and 2.60 along b, with a root mean square of 3.39. On their own k-mesh, these sums have 0.36 states per eV and atom at the Fermi level.", "The resistivity times λ is 19.1 × 10⁻¹⁶ Ω m² along a, 21.5 along c and 38.6 along b, with a harmonic mean of 24.0."]}, "run_times": {"this_property": ["r²SCAN single point with band energies, 7 runs (16 atoms, 144 k-points): from 15 s (bands at 64 k-points) to 51 s (bands at 726 k-points) on 16 vCPUs, summing to 3.8 min.", "BoltzTraP2, band interpolation and Boltzmann transport, 4 runs (16 atoms, 8 bands): from 4 s (64 irreducible k-points) to 7 s (726 irreducible k-points) on 4 vCPUs (AMD EPYC), summing to 21 s.", "Together these used 62 vCPU-minutes."]}}